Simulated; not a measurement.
{"material": "rutile TiO₂, as a (111) film clamped to the lattice of IrO₂", "wanted": "its permittivity, soft modes and gap, as a capacitor's dielectric", "series": ["rutile TiO₂, as a (hkl) film clamped to the lattice of IrO₂: the film's plane changes", "rutile TiO₂, as a (111) film clamped to the lattice of an electrode: the electrode changes", "rutile TiO₂, as a (111) film strained towards the lattice of IrO₂: the share of the misfit changes"], "method": "Plane-wave PAW DFT in VASP 6.6.1 (a patched build, r10), at 0 K and without spin, in a neutral periodic cell, Ti₈O₁₆. It has a cutoff of 600 eV, mostly the GW potentials, a correction for Pulay stress, and 16 k-points, moved a quarter of a step off Γ. The learned potential PET-MAD searched for distortions from 33 shaken starts, and PBEsol relaxed its lowest 3 minima and went on from the lowest. Each functional relaxed the atoms and the lattice itself, and went on downhill wherever a vibration at Γ was unstable, alone or with a strain, whose stiffness was taken from the learned potential. So only distortions with this cell's period were tried. The film is a bulk cell with no surfaces, which can stretch and shear out of its plane. Its strain is counted from the stress-free cell's lattice in the same functional, made tetragonal at its own volume, and is positive in tension. The electrode gives only its lattice, which is relaxed in that functional without spin. The misfit is between the two crystals' lattices, each averaged to its ideal phase's symmetry. Force constants are by central differences: along all 69 directions in PBEsol, and along the soft and polar ones (16 in r²SCAN+rVV10 and 12 in the LDA) in the others, with PBEsol's between the rest. Optical permittivities and Born charges are by perturbation theory, which VASP doesn't have for meta-GGAs. So each permittivity that is labelled r²SCAN+rVV10 has that functional's structure and forces, but PBEsol's optical part and Born charges on that structure. For fields of 1 MV/cm, the atoms are relaxed at fixed strain under the field's forces on their zero-field Born charges, with the symmetry that the field leaves. Gaps are on a finer mesh through Γ. A hybrid's is for the r²SCAN+rVV10 structure, as PBEsol's gap there plus the hybrid's change from it on a coarse mesh. The dielectric-dependent hybrid is PBE0 with its share of exact exchange set to 1 over PBEsol's mean optical permittivity there.", "definitions": "Permittivities are relative and at fixed strain, for one domain with classical ions at 0 K, and have no part from moving walls, hopping defects or carriers. a, b and c are the conventional axes of the ideal rutile structure, as this cell deforms them. Where it shears them, values along a, b and c are along the three perpendicular directions that lie nearest to them. A mean is a third of the trace. A numerical range is for every force constant being 0.1 eV/Å² stiffer or softer, and a permittivity is given as over a value where a direction that carries a dipole is too flat to resolve. The permittivity between two fields is the change in electric displacement over the change in field, each applied to the relaxed cell. An axis's soft mode is the lowest transverse vibration that gives at least a tenth of the ions' permittivity along it, or else the one that gives most. Where several give about a tenth, a slight change in the forces can change which that is. Even with no strain, a film's plane can split equal vibrations, and so their share. A negative frequency is an imaginary one. A polar distortion is one that allows a polarisation which the ions on their ideal sites wouldn't, and may be only a dopant's off-centring. Shifts are from the nearest ideal sites, less the anions' mean shift. Their polarisation has no part from the electrons, and includes that of the atoms that move around a dopant or vacancy, which isn't ferroelectricity. Space groups hold within 0.012 Å, and coordinations are Hoppe's effective ones. A cell's framework is the bonds of the cations on Ti's sites, up to 1.3 times each one's mean length. The cell counts as its phase while it keeps most of the ideal framework's bonds, gains few others, and keeps roughly its shape, so it may be tilted, distorted, or rebuilt around a dopant.", "known_errors": ["Against measurements, where the first method is judged by marks that were set beforehand. In these checks alone, a cell with any polar distortion counts as having a 1/ε of 0, since none of the measured crystals is ferroelectric.", "1/ε of rutile, anatase, SnO₂ and GeO₂ at room temperature, in r²SCAN+rVV10, PBEsol and the LDA: 7 values are off by a mean 27%, 31% and 21%, or with signs −23%, −31% and −19% (mark 20%). That misses.", "1/ε of rutile, titanates and BaZrO₃ under 50 K, in r²SCAN+rVV10, PBEsol and the LDA: 6 values are off by a mean 32%, 49% and 31%, or with signs −27%, −49% and −2.7% (mark 20%). That misses.", "1/ε between undoped oxides or their axes, in r²SCAN+rVV10, PBEsol and the LDA: 20 changes are off by 23%, 24% and 26% of their mean size (mark 50%); the sign is right in 20, 20 and 20 of 20 (mark 80%). That passes. Scored again afterwards, with each polar cell's own permittivity: 20 changes are off by 24%, 26% and 26% of their mean size; the sign is right in 20, 19 and 20 of 20.", "Anatase's soft mode under strain, with no measurement on strained rutile, in r²SCAN+rVV10, PBEsol and the LDA: 3 changes are off by 113%, 121% and 62% of their mean size (mark 50%); the sign is right in 3, 3 and 3 of 3 (mark 100%). That misses.", "SrTiO₃'s permittivity between ±1 MV/cm at room temperature, from a fit that is probably extrapolated, and which of two directions in rutile a field lowers more, in r²SCAN+rVV10, PBEsol and the LDA: 1 value is off by 39%, 54% and 17%, or with signs 39%, 54% and 17% (mark 30%); the sign is right in 1, 1 and 1 of 1 (mark 100%). That misses.", "Undoped oxides' soft modes at room temperature, in r²SCAN+rVV10, PBEsol and the LDA: 11 values are off by a mean 17%, 27% and 15%, or with signs −14%, −27% and −9% (mark 15%). That misses.", "Lattice constants from rutile to RuO₂, IrO₂ and SnO₂, in r²SCAN+rVV10, PBEsol and the LDA: 6 changes are off by 10%, 17% and 16% of their mean size (mark 20%); the sign is right in 6, 6 and 6 of 6 (mark 100%). That passes.", "Undoped oxides' lattice constants at room temperature, in r²SCAN+rVV10, PBEsol and the LDA: 12 values are off by a mean 0.2%, 0.3% and 1.2%, or with signs −0.2%, −0.3% and −1.2% (mark 0.5%). That passes.", "Undoped oxides' optical permittivity, which for the first method is PBEsol's on its structure, in r²SCAN+rVV10, PBEsol and the LDA: 7 values are off by a mean 15%, 16% and 15%, or with signs 15%, 16% and 15% (mark 10%). That misses.", "Undoped oxides' gaps, mostly optical ones, in HSE06, the dielectric-dependent hybrid, r²SCAN+rVV10, PBEsol and the LDA: 18 values are off by a mean 8%, 6%, 29%, 42% and 40%, or with signs −2.6%, 3.0%, −29%, −42% and −40% (mark 10%); 11 changes are off by 38%, 20%, 38%, 48% and 43% of their mean size (mark 50%); the sign is right in 10, 11, 10, 9 and 10 of 11 (mark 80%). That passes.", "Undoped rutile TiO₂ is much too soft here. Its permittivity in r²SCAN+rVV10 is about 270 along a and 440 along c, against a measured 90 and 167 at room temperature, and 115 and 251 at 4 K (Samara and Peercy). So it probably turns polar too readily with strain or dopants. In PBEsol even the stress-free crystal distorts, by its vibration at (½, ½, ¼), which the real one doesn't.", "A ferroelectric cell's permittivity is that of one frozen domain. So a dopant or strain that makes it more polar can lower it here, and yet raise it at room temperature, by bringing the Curie point nearer. No such permittivity has a check against measurements.", "A finer k-mesh moved a soft mode's force constant by up to 0.1 eV/Å² in rutile, anatase and SrTiO₃, which is about 3% of a permittivity of 100, and 30% of one of 1,000. Equivalent axes can differ by as much. Four cases were repeated whole on finer meshes, which moved their gaps by under 1%.", "In the first 63 repeats in Quantum ESPRESSO, with other potentials, PBEsol's 1/ε differed by a median 3%. Soft crystals differed more: KTaO₃'s permittivity was about 330 here and 2,500 there, and BaO's 109 and 75.", "The learned potential slightly favours polar forms. Of the first 135 cells that were searched again from another seed, two ended lower, by 1 and 4 meV per formula unit. "], "doubts": ["Some of these results are doubtful; see the notes after them."], "static_permittivity_normal_to_the_film": {"r²SCAN+rVV10": 241, "LDA": "over 240"}, "mean_static_permittivity": {"r²SCAN+rVV10": 248, "LDA": "over 280"}, "principal_static_permittivities": {"r²SCAN+rVV10": [81.7, 152, 510], "LDA": [75.2, 168, "over 620"]}, "optical_permittivity_along_a_b_c": {"LDA": [7.3, 7.3, 8.62]}, "normal to the film": {"static_permittivity's_numerical_range": {"r²SCAN+rVV10": [214, 285], "LDA": [241, "no upper bound"]}, "permittivity_between_fields_of_±1_MV_per_cm": {"r²SCAN+rVV10": 208, "LDA": 214}, "polarisation_gained_in_each_field_uC_per_cm2": {"r²SCAN+rVV10": [18.37, 18.37], "LDA": [18.42, 19.29]}, "energy_stored_in_each_field_J_per_cm3": {"r²SCAN+rVV10": [8.66, 8.66], "LDA": [8.39, 8.54]}}, "soft_mode_along_a_b_c_per_cm": {"r²SCAN+rVV10": [53, 53, 53], "LDA": [10, 10, 10]}, "its_share_of_the_ions'_permittivity": {"r²SCAN+rVV10": [0.12, 0.12, 0.76], "LDA": [0.22, 0.22, 0.32]}, "gap_eV": {"r²SCAN+rVV10": 2.26, "LDA": 1.87, "HSE06": 3.47, "dielectric-dependent hybrid": 3.1}, "dielectric-dependent_hybrid's_share_of_exact_exchange": 0.131, "space_group": {"r²SCAN+rVV10": "C2/m", "PBEsol": "Cm, with a polar distortion", "LDA": "Cm, barely polar"}, "a_b_c_A": {"r²SCAN+rVV10": [4.549, 4.549, 2.986], "LDA": [4.514, 4.514, 2.956]}, "angles_deg": {"r²SCAN+rVV10": [90.8, 90.8, 88.1], "LDA": [91.0, 91.0, 88.1]}, "volume_per_formula_unit_A3": {"r²SCAN+rVV10": 30.88, "LDA": 30.1}, "mean_polar_shift_of_Ti_along_a_b_c_A": {"r²SCAN+rVV10": [0.0, 0.0, 0.0], "LDA": [-0.001, -0.001, 0.002]}, "polarisation_of_the_ions'_shifts_by_formal_charges_uC_per_cm2": {"r²SCAN+rVV10": 0.0, "LDA": 0.6}, "as_a_film": {"normal_along_a_b_c": [0.48, 0.48, 0.74], "electrode's_a_c_A": {"r²SCAN+rVV10": [4.474, 3.161], "LDA": [4.44, 3.14]}, "strain_of_a_c_that_sets_the_plane_percent": {"r²SCAN+rVV10": [-2.4, 7.12], "LDA": [-2.46, 7.55]}, "mean_stress_in_the_plane_GPa": {"r²SCAN+rVV10": -2.1, "LDA": -1.9}, "energy_over_the_stress-free_cell_meV_per_formula_unit": {"r²SCAN+rVV10": 31.9, "LDA": 35.4}}, "what_explains_them_in_r²SCAN+rVV10": {"by_element": {"Ti": {"mean_bond_A": 1.944, "shortest_bond_A": 1.846, "coordination": 5.8, "largest_shift_A": 0.16}, "O": {"largest_shift_A": 0.02}}, "framework's_bonds": {"ideal": 48, "lost": 0, "new": 0}, "valence_edge": {"over_the_mean_potential_at_the_oxygen_cores_eV": 122.81, "elements'_shares": {"O": 0.98}}, "conduction_edge": {"over_the_mean_potential_at_the_oxygen_cores_eV": 125.07, "elements'_shares": {"Ti": 0.96}}}, "changes": {"from": "rutile TiO₂, as a (111) film at 0% biaxial strain", "1000 over the static permittivity normal to the film": {"r²SCAN+rVV10": 1.3, "LDA": -0.6, "methods_agree_on_the_sign": "no", "note": "In the LDA this change is only an estimate, since a direction in this cell is too flat to resolve. With a force constant of 0.02 eV/Å² there, 1000 over that cell's permittivity is 3.1, but it could be from 0 to 4.2."}, "1000 over the mean static permittivity": {"r²SCAN+rVV10": 0.9, "LDA": -1.9, "methods_agree_on_the_sign": "no", "note": "In the LDA this change is only an estimate, since a direction in this cell is too flat to resolve. With a force constant of 0.02 eV/Å² there, 1000 over that cell's permittivity is 2.2, but it could be from 0 to 3.5."}, "the permittivity between fields of ±1 MV/cm normal to the film": {"r²SCAN+rVV10": -46.0, "LDA": -6.0, "methods_agree_on_the_sign": "too close to tell"}, "the gap, in eV": {"r²SCAN+rVV10": 0.05, "LDA": 0.03, "HSE06": 0.07, "dielectric-dependent hybrid": 0.1, "methods_agree_on_the_sign": "yes"}}, "r²SCAN+rVV10_structure": {"cell_A": [[4.617, 4.617, -0.352], [4.474, -4.474, 0.0], [-4.688, -0.214, -5.794]], "fractional_positions": {"Ti": "0.3565 0.8744 0.7487; 0.1435 0.6256 0.2513; 0.8926 0.3749 0.7498; 0.2500 0.2500 0.5000; 0.6074 0.1251 0.2502; 0.9754 0.0002 0.0004; 0.7500 0.7500 0.5000; 0.5246 0.4998 0.9996", "O": "0.3765 0.1796 0.7501; 0.3765 0.5705 0.7501; 0.0549 0.7510 0.5020; 0.4451 0.7490 0.4980; 0.1235 0.3204 0.2499; 0.1235 0.9295 0.2499; 0.1961 0.4989 0.9977; 0.8734 0.0703 0.7499; 0.8734 0.6796 0.7499; 0.5539 0.2505 0.5011; 0.9461 0.2495 0.4989; 0.6266 0.4297 0.2501; 0.3039 0.0011 0.0023; 0.6923 0.9993 0.9987; 0.6266 0.8204 0.2501; 0.8077 0.5007 0.0013"}}, "notes_on_the_results": {"doubts": ["In PBEsol and the LDA a vibration that carries a dipole is so soft that the static permittivity normal to the film is uncertain by more than 20%.", "The cell has a polar distortion in PBEsol and the LDA but not in r²SCAN+rVV10, so their static permittivities lie on opposite sides of a polar instability.", "In PBEsol the cell is polar, so its permittivity may be a frozen ferroelectric's, and far from that at room temperature.", "In r²SCAN+rVV10, PBEsol and the LDA a vibration is so flat that the space group, and the directions of any tilts or polarisation, aren't settled."]}, "run_times": ["a search with the learned potential PET-MAD, 3 runs (12 to 24 atoms): 35 to 138 s each on 16 vCPUs (AMD EPYC).", "PBEsol relaxation in VASP, 9 runs (12 to 24 atoms): 223 to 814 s each on 16 vCPUs (AMD EPYC, Intel Xeon).", "PBEsol forces on displaced atoms in VASP, 16 runs (24 atoms): 512 to 1,146 s each on 16 vCPUs (AMD EPYC, Intel Xeon).", "r²SCAN+rVV10 relaxation in VASP, 6 runs (12 to 24 atoms): 990 to 1,492 s each on 16 vCPUs (AMD EPYC, Intel Xeon).", "PBEsol permittivity and Born charges by perturbation theory in VASP, 3 runs (24 atoms): 976 to 1,226 s each on 16 vCPUs (AMD EPYC).", "r²SCAN+rVV10 forces on displaced atoms in VASP, 8 runs (24 atoms): 556 to 977 s each on 16 vCPUs (AMD EPYC, Intel Xeon).", "r²SCAN+rVV10 relaxation under constant forces in VASP, 4 runs (24 atoms): 665 to 1,662 s each on 16 vCPUs (AMD EPYC, Intel Xeon).", "r²SCAN+rVV10 levels on a fine mesh in VASP (24 atoms): 344 s on 16 vCPUs (AMD EPYC).", "PBEsol relaxation under constant forces in VASP, 2 runs (24 atoms): 544 to 871 s each on 16 vCPUs (AMD EPYC).", "PBEsol levels on a fine mesh in VASP, 3 runs (24 atoms): 197 to 295 s each on 16 vCPUs (AMD EPYC).", "LDA relaxation in VASP, 3 runs (12 to 24 atoms): 499 to 877 s each on 16 vCPUs (AMD EPYC).", "LDA forces on displaced atoms in VASP, 4 runs (24 atoms): 286 to 597 s each on 16 vCPUs (AMD EPYC, Intel Xeon).", "LDA permittivity and Born charges by perturbation theory in VASP (24 atoms): 887 s on 16 vCPUs (AMD EPYC).", "LDA relaxation under constant forces in VASP, 2 runs (24 atoms): 386 to 707 s each on 16 vCPUs (AMD EPYC, Intel Xeon).", "LDA levels on a fine mesh in VASP (24 atoms): 283 s on 16 vCPUs (AMD EPYC).", "HSE06 single point in VASP, 2 runs (24 atoms): 661 to 667 s each on 32 vCPUs (AMD EPYC).", "dielectric-dependent hybrid single point in VASP (24 atoms): 518 s on 32 vCPUs (AMD EPYC)."]}